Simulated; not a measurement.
{"formula": "Ba2MgGa7", "space_group": "P-4m2", "property": "plasma frequency and Fermi velocity", "method": {"name": "r²SCAN", "program": "The DFT code and BoltzTraP2 26.3.1", "known_error": "In our tests on 28 metals, its plasma frequencies missed the measured ones by 13% in the median and were mostly too high, most of all in the magnets Fe and FeSn, at 1.7 and 2.6 times the measured."}, "notes": ["BoltzTraP2 interpolated the bands from 1470 irreducible k-points. The sums over the Fermi surface are at 300 K, without spin–orbit coupling. The plasma frequency is Drude's, unscreened. All electrons are taken to have one mean free path λ, which isn't calculated. Correlations that make electrons heavier are left out."], "values": {"plasma_frequency_eV": 3.62, "rms_fermi_velocity_1e5_m_per_s": 6.73, "resistivity_times_mean_free_path_1e-16_ohm_m2": 27.3, "lowest_plasma_frequency_eV": 2.06, "highest_plasma_frequency_eV": 4.19, "resistivity_times_mean_free_path_along_best_axis_1e-16_ohm_m2": 21.3, "resistivity_times_mean_free_path_along_worst_axis_1e-16_ohm_m2": 63.0}, "structure": {"cell": {"a": 4.553, "c": 11.084}, "sites": [["Ba", "2g", 0, 0.5, 0.2598], ["Mg", "1a", 0, 0, 0], ["Ga", "1b", 0.5, 0.5, 0], ["Ga", "1c", 0.5, 0.5, 0.5], ["Ga", "1d", 0, 0, 0.5], ["Ga", "2g", 0, 0.5, 0.6263], ["Ga", "2g", 0, 0.5, 0.8624]], "relaxed_in": "r²SCAN", "starting_structure": "a calculated one from the Alexandria database"}, "ground_state": {"method": "r²SCAN", "program": "dft", "energy_above_hull_meV_per_atom": 0, "magnetic_order": "none"}, "notes_on_the_results": {"notes": ["The plasma frequency is 4.19 eV in the ab plane and 2.06 along c, with a root mean square of 3.62. On their own k-mesh, these sums have 0.25 states per eV and atom at the Fermi level.", "The resistivity times λ is 21.3 × 10⁻¹⁶ Ω m² in the ab plane and 63.0 along c, with a harmonic mean of 27.3."]}, "run_times": {"this_property": ["r²SCAN single point with band energies (10 atoms, 196 k-points, bands at 40 k-points): 20 s on 4 vCPUs (AMD EPYC).", "r²SCAN single point with band energies, 8 runs (10 atoms, 196 k-points): from 12 s (bands at 105 k-points) to 63 s (bands at 1,470 k-points) on 16 vCPUs, summing to 4.2 min.", "BoltzTraP2, band interpolation and Boltzmann transport, 5 runs (10 atoms): from 3 s (4 bands, 40 irreducible k-points) to 16 s (6 bands, 1,470 irreducible k-points) on 4 vCPUs (Intel Xeon), summing to 33 s.", "Together these used 71 vCPU-minutes."]}}